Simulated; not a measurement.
{"material": "amorphous Si₆₈Mg₃₂ oxide", "nominal_atomic_percent": {"Mg": 11.94, "O": 62.69, "Si": 25.37}, "how_its_cells_were_made": "The learned potential PET-MAD-S 1.6 cooled 6 melts of about 100 atoms (starting temperature 3700 to 4300 K) at 82 to 95 K/ps, with its pressure corrected to DFT's, to 45% of their starting temperature, and then to 300 K in a few ps. VASP, in r²SCAN+rVV10 without spin, then relaxed each glass's atoms and volume at 0 K. Springs kept the hot anions from pairing. So fast a quench leaves more disorder than a real glass has, and the composition may really crystallise or unmix.", "cell": "Number 6 of 6. One cell's values scatter about the glass's.", "atoms_in_the_cell": {"Mg": 12, "O": 64, "Si": 26}, "structure": {"method": "A learned potential's quench, last relaxed in r²SCAN+rVV10 by our DFT code.", "cubic_cell_side_angstrom": 11.177, "positions_angstrom": {"Mg": [[10.81, 9.45, 4.56], [2.88, 0.53, 9.78], [5.42, 10.33, 8.44], [7.56, 4.86, 6.9], [3.72, 8.78, 0.29], [10.99, 3.62, 7.21], [10.49, 3.44, 3.71], [9.56, 0.8, 3.91], [1.41, 4.9, 5.06], [5.02, 8.76, 2.65], [3.33, 3.15, 11.08], [6.12, 8.2, 5.53]], "O": [[6.7, 4.42, 8.83], [10.89, 1.78, 2.74], [10.75, 10.0, 7.68], [7.63, 9.75, 1.81], [10.91, 9.12, 10.19], [9.39, 0.72, 8.89], [2.65, 2.45, 9.31], [2.35, 4.11, 1.14], [11.11, 4.96, 0.6], [4.66, 5.3, 2.57], [1.22, 7.27, 6.25], [3.69, 11.15, 8.04], [11.11, 0.2, 5.02], [8.97, 3.81, 7.9], [7.14, 5.79, 1.78], [4.45, 8.88, 9.55], [5.07, 7.31, 4.2], [2.25, 0.96, 6.03], [10.36, 2.42, 0.18], [1.79, 4.18, 7.41], [3.92, 4.57, 9.26], [4.25, 4.96, 5.22], [5.45, 4.93, 0.03], [7.53, 6.55, 5.88], [4.25, 3.19, 7.2], [1.55, 6.65, 1.62], [9.91, 7.58, 5.39], [4.54, 11.11, 5.5], [0.75, 0.27, 9.51], [3.59, 7.26, 7.48], [10.76, 5.28, 6.19], [0.05, 1.52, 7.3], [2.63, 9.49, 6.26], [6.49, 3.5, 5.8], [7.81, 10.94, 10.68], [10.41, 7.4, 8.0], [4.31, 0.62, 2.89], [9.11, 3.93, 1.89], [3.93, 1.3, 0.24], [8.89, 4.48, 10.47], [9.03, 10.15, 4.05], [5.74, 8.69, 7.35], [11.1, 11.09, 0.8], [6.56, 1.23, 4.36], [8.85, 2.51, 4.67], [8.85, 5.39, 3.91], [6.93, 3.66, 3.29], [5.62, 6.59, 9.0], [8.12, 7.79, 3.54], [6.35, 1.0, 1.34], [0.66, 4.7, 3.19], [6.35, 9.56, 4.06], [6.82, 0.34, 8.28], [8.85, 0.83, 1.74], [1.56, 8.51, 8.49], [4.91, 10.08, 1.07], [0.5, 2.91, 5.29], [4.34, 2.44, 4.67], [7.68, 2.27, 9.89], [2.6, 6.41, 3.98], [3.12, 8.54, 2.35], [5.17, 7.42, 1.03], [2.23, 10.06, 10.96], [0.73, 8.34, 3.57]], "Si": [[3.02, 3.57, 8.23], [4.94, 0.96, 4.32], [4.19, 6.02, 3.95], [8.61, 6.81, 4.7], [4.79, 3.53, 5.74], [10.8, 0.33, 8.32], [7.27, 2.68, 4.53], [7.85, 0.73, 9.38], [2.3, 8.14, 7.1], [7.95, 4.75, 2.67], [1.94, 7.61, 2.88], [4.83, 7.85, 8.39], [3.27, 10.98, 6.5], [5.4, 5.13, 9.6], [1.2, 5.05, 1.68], [0.72, 1.37, 5.76], [4.79, 0.46, 1.32], [10.85, 6.83, 6.52], [7.79, 9.39, 3.39], [10.39, 1.26, 1.32], [9.9, 3.97, 0.45], [0.69, 10.33, 10.78], [5.56, 5.93, 1.35], [7.6, 0.02, 1.08], [8.14, 3.68, 9.29], [11.14, 8.71, 8.64]]}}, "density": {"method": "The volume that VASP's r²SCAN+rVV10 gave after the learned potential's quench.", "known_error": "It was 4% from the measured density (root mean square) in 45 oxide glasses and dense films.", "g_per_cm3": 2.43}, "thermal_conductivity": {"method": "Calculated by the harmonic theory of Allen and Feldman, in r²SCAN+rVV10 without spin, by our plane-wave PAW DFT code. That relaxed the cell's atoms again at its volume, to 0.003 eV/Å, and found its force constants by perturbation theory, at 500 eV and Γ. They were interpolated to 4×4×4 wavevectors, with the long-ranged forces of the Born charges. A mode's diffusivity sums its couplings to the others by the heat flux, and we gave that sum's delta function a Gaussian's standard deviation of 1.4 meV, which is four spacings of the lower half of the modes. The modes have Bose–Einstein statistics, and the structure is frozen at every temperature. Anharmonicity, the long free paths of sound waves, any electrons' heat and a film's interfaces are left out.", "known_error": "It usually reads low, and it failed its check on films. For about 55 bulk oxide glasses at room temperature, it gave a median 0.8 of the measured value, and 0.65 to 1.1 for eight in ten. About a quarter of those were measured as diffusivities, which we multiplied by our own heat capacities. For 19 oxide and nitride films the median was 0.8 too, but that range was 0.5 to 1.6, and it predicted the changes between one laboratory's films no better than assuming none. In–Zn and In–Ga–Zn oxides read 0.45 to 0.75, and no oxide of Hf or Zr could be checked. Other temperatures are nearly unchecked, and the cold values can be much lower still, as Si₃N₄'s was at 100 K.", "at_300_k_w_per_m_k": 0.95, "along_x_y_and_z_at_300_k_w_per_m_k": [0.977, 0.93, 0.942], "by_temperature_w_per_m_k": {"100 K": 0.479, "150 K": 0.666, "200 K": 0.793, "250 K": 0.883, "300 K": 0.95, "400 K": 1.04, "500 K": 1.1, "600 K": 1.13}}, "dielectric_response": {"method": "Perturbation theory in r²SCAN+rVV10 by our DFT code, on a shifted 2×2×2 mesh, with the ions' part from the harmonic modes at Γ. One soft mode can dominate that part in a cell.", "known_error": "These weren't themselves checked against measurements. In 356 oxide cells both constants were a median 2% above those of a method in VASP, whose static constant erred by about 25% against measured oxides. That one was 1.6 to 1.8 times too high for five of nine films with much La or Zr, and only 0.4 to 0.6 of the four highest measured constants, those of Nb₂O₅, SrTa₂O₆, LaLuO₃ and a bismuth borate.", "electronic_dielectric_constant": 2.31, "static_dielectric_constant": 5.2, "mean_born_charges_e": {"Mg": 2.03, "O": -1.63, "Si": 3.08}}, "run_times": ["r²SCAN+rVV10 relaxation, perturbation theory with a field and Allen–Feldman sums in our DFT code (102 atoms): 543 s on 16 vCPUs (AMD EPYC)."]}